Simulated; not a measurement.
{"formula": "C12H15NO", "space_group": "P2_1", "property": "spin–orbit splittings at the band edges", "method": {"name": "r²SCAN with spin–orbit coupling", "program": "dft", "known_error": "In our tests on 11 semiconductors with no atom heavier than tellurium, r²SCAN's split-off energies were typically 5% under the measured ones (in Carrier and Wei, arXiv:cond-mat/0403409), while its gaps are usually too narrow, and its spin splittings have had only one test against measurement (Sakano et al., arXiv:1205.3005)."}, "notes": ["The bands, and so the gap, were made self-consistent with spin–orbit coupling, with no atom moved.", "Coordinates of k are in the reciprocal axes of the conventional cell.", "The remaining notes are on the crystal's structure and ground state.", "In a crystal of molecules, the gap in r²SCAN+rVV10 was typically 35 to 45% narrower than by G₀W₀ in our tests."], "values": {"r²SCAN_gap_without_the_coupling_eV": 3.96, "r²SCAN_gap_with_the_coupling_eV": 3.96, "valence_top_at": "near k = (0.5, 0.33, 0)", "conduction_bottom_at": "zone-boundary point k = (0.5, 0, −0.5)", "valence_spin_splitting_meV": 0, "conduction_spin_splitting_meV": 0, "conduction_spin_splitting_coefficient_α_eV_Å": "under 0.05"}, "structure": {"cell": {"a": 7.15, "b": 6.384, "c": 10.873, "beta": 101.88}, "sites": [["C", "2a", 0.0051, 0, 0.2555], ["C", "2a", 0.0424, 0.1048, 0.7673], ["C", "2a", 0.0999, 0.347, 0.9565], ["C", "2a", 0.108, 0.3244, 0.8155], ["C", "2a", 0.1131, 0.0417, 0.6495], ["C", "2a", 0.1581, 0.9882, 0.3482], ["C", "2a", 0.2792, 0.2405, 0.0301], ["C", "2a", 0.3246, 0.3538, 0.821], ["C", "2a", 0.3305, 0.0449, 0.6755], ["C", "2a", 0.367, 0.4072, 0.6039], ["C", "2a", 0.4069, 0.2665, 0.7118], ["C", "2a", 0.4234, 0.2645, 0.9474], ["H", "2a", 0.0339, 0.7844, 0.0257], ["H", "2a", 0.0464, 0.6543, 0.7789], ["H", "2a", 0.0555, 0.1473, 0.5717], ["H", "2a", 0.0613, 0.8854, 0.6188], ["H", "2a", 0.1136, 0.5958, 0.2482], ["H", "2a", 0.1062, 0.5126, 0.9806], ["H", "2a", 0.0979, -0.0089, 0.8416], ["H", "2a", 0.2155, 0.8408, 0.389], ["H", "2a", 0.2299, 0.1299, 0.3879], ["H", "2a", 0.2598, 0.0721, 0.043], ["H", "2a", 0.3331, 0.3059, 0.1234], ["H", "2a", 0.3558, 0.5222, 0.8321], ["H", "2a", 0.3871, -0.0115, 0.5959], ["H", "2a", 0.3869, 0.9417, 0.7553], ["H", "2a", 0.437, 0.7625, 0.2572], ["O", "2a", 0.4073, 0.7234, 0.0243], ["N", "2a", 0.3372, 0.5186, 0.5184]], "relaxed_in": "r²SCAN+rVV10", "starting_structure": "a measured one from the Crystallography Open Database"}, "ground_state": {"method": "r²SCAN+rVV10", "program": "dft", "energy_above_hull_meV_per_atom": 173, "magnetic_order": "none"}, "notes_on_the_results": {"notes": ["Without the coupling, neither edge is a threefold level that lies clear of the other bands, so no split-off energy is given.", "Spins at the valence edge: the band's two branches lie within 1 meV of each other. The edge lies 0.164 Å⁻¹ from the zone-boundary point k = (0.5, 0.5, 0), where time reversal makes them meet, and 26 meV higher than the band there. That is more than the splitting, so the edge has been moved by something else, and no linear coefficient describes it.", "Spins at the conduction edge: the band's two branches lie within 1 meV of each other. Near the zone-boundary point k = (0.5, 0, −0.5) they have no splitting that is linear in k, or one with a coefficient under 0.05 eV Å.", "The remaining notes are on the crystal's structure and ground state.", "Its volume ends 5% smaller than in the measured structure from which it began. The calculation leaves out thermal and zero-point expansion."]}, "run_times": {"this_property": ["r²SCAN single point, 2 runs (58 atoms): 9 s (24 k-points) and 52 s (90 k-points) on 16 vCPUs.", "r²SCAN single point with band energies, 3 runs (58 atoms, 24 k-points): from 12 s (bands at 15 k-points) to 22 s (bands at 76 k-points) on 16 vCPUs (AMD EPYC), summing to 50 s.", "r²SCAN+SOC single point with band energies (58 atoms, 24 k-points, with a search for the band edges over many further k-points): 95 s on 16 vCPUs (AMD EPYC).", "Together these used 55 vCPU-minutes."]}}